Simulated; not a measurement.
{"formula": "SrEuGeSe4", "space_group": "Ama2", "property": "effective masses", "method": {"name": "r²SCAN+rVV10 without spin–orbit coupling or phonons, as the bare bands' conductivity masses, averaged over each edge's carriers at 300 K", "program": "The DFT code and BoltzTraP2 26.3.1", "known_error": "We have no test on magnets or on bands as narrow as its holes', whose masses depend strongly on the functional, and whose real carriers often hop as small polarons."}, "notes": ["A carrier's mass is the harmonic mean over directions.", "The distance to the next band is the least at one k-point, among the states within 0.1 eV of the edge.", "Spin–orbit coupling on its heavy atoms can change the masses markedly.", "Spin–orbit coupling splits a degenerate valence top, and can make the holes' density-of-states mass lighter.", "The moments are held in their order, which a real crystal may have lost at 300 K. Another order, even of nearly the same energy, can halve or double a heavy mass.", "Values are capped at 50 mₑ. A heavier mass is only rough, and the interpolation's noise can make it far too light.", "r²SCAN+rVV10 puts europium's filled 4f states too high, so the holes here may be theirs where a real crystal's aren't.", "The remaining notes are on the crystal's structure and ground state.", "r²SCAN can make the volume of a compound of divalent Eu 5% too small.", "r²SCAN puts europium's filled 4f states too high, so the real gap may be much wider than r²SCAN's.", "r²SCAN+rVV10 can choose the wrong magnetic order, or give one to a crystal that really has none."], "caution": "Some of these results are doubtful; see the notes after them.", "values": {"electron_mass_mₑ": 0.51, "electron_masses_by_direction_mₑ": {"along c": 0.38, "along a": 0.55, "along b": 0.68}, "electron_density_of_states_mass_mₑ": 0.52, "effective_density_of_conduction_states_at_300_K_per_cm3": 9.3e+18, "distance_to_the_next_conduction_band_of_its_spin_eV": 0.57, "hole_mass_mₑ": "over 50", "hole_masses_by_direction_mₑ": {"along a": "over 50", "along b": "over 50", "along c": "over 50"}, "hole_density_of_states_mass_mₑ": 39, "effective_density_of_valence_states_at_300_K_per_cm3": 6.2e+21, "distance_to_the_next_valence_band_of_its_spin_eV": 0.0}, "structure": {"cell": {"a": 10.241, "b": 10.491, "c": 7.345}, "sites": [["Sr", "4a", 0, 0, 0], ["Eu", "4b", 0.25, 0.1967, 0.4468], ["Ge", "4b", 0.25, 0.2758, 0.9661], ["Se", "4b", 0.25, 0.0772, 0.8086], ["Se", "4b", 0.25, 0.4359, 0.7387], ["Se", "8c", 0.0595, 0.2823, 0.1486]], "relaxed_in": "r²SCAN+rVV10", "starting_structure": "a calculated one, made by putting other elements into a structure from the Materials Project or the Crystallography Open Database and relaxing it with the learned potential PET-OMat"}, "ground_state": {"method": "r²SCAN+rVV10", "program": "dft", "energy_above_hull_meV_per_atom": 19, "magnetic_order": "antiferromagnetic", "kind_of_order_is_decided_in_this_method": false}, "notes_on_the_results": {"notes": ["Holes: 110 mₑ along a, 400 along b and 1400 along c, with a harmonic mean of 240. Their density-of-states mass, with all bands and valleys, is 39.2 mₑ. Two bands of one spin meet at the edge, to within 5 meV.", "The gap of these bands, 0.15 eV, is well under HSE06's, 1.89, so their edges may be other states than the real ones, or have other shapes.", "The magnetic cell is twice as large as the crystal's primitive cell. That folds the bands, so the next band can be the same one, brought from another wavevector.", "The remaining notes are on the crystal's structure and ground state.", "The magnetic order is undecided, since the lowest states are too close to rank with confidence."]}, "run_times": {"this_property": ["r²SCAN+rVV10 single point with band energies, 6 runs (28 atoms, 48 k-points, spin-polarised): from 72 s (bands at 20 k-points) to 17 min (bands at 320 k-points) on 16 vCPUs (Intel Xeon), summing to 43 min.", "BoltzTraP2, band interpolation and Boltzmann transport (28 atoms, 32 bands, 194 irreducible k-points): 9 s on 4 vCPUs (Intel Xeon).", "Together these used 11 vCPU-hours."]}}